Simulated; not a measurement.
{"formula": "Ti3NbC2As2", "space_group": "P3m1", "property": "relaxed structure and formation energy", "method": {"name": "r²SCAN", "program": "dft", "known_error": "On compounds other than oxides and halides in our tests, it missed measured formation enthalpies by 0.06 eV per atom and volumes by 1.6% on average. Its competing phases and elements may have used any of our builds. Put on one zero, their energies agreed within 0.13 meV per atom in nine of ten, but about one magnetic run in fifty ended in another state."}, "notes": ["A learned potential took the relaxation's first steps, and DFT finished it. No distortion of lower symmetry was looked for, except any that an order of spins or orbitals brings, so the crystal may be unstable against one.", "The hull is built from a list of measured and predicted phases of these elements, in the same method. Most of those were relaxed by a learned potential and then loosely by DFT, which in a few left the potential's cell as it was.", "In our tests the cohesive energies of 22 transition metals missed by 0.4 eV per atom on average, and a compound carries its elements' errors in proportion.", "The states at the Fermi level are averaged over about 0.1 eV.", "A label such as Ti1 counts that element's sites, in the structure's order.", "The formation energy is relative to ω-Ti (lower in r²SCAN than its usual form), bcc Nb, graphite and black As (not its usual form).", "Our list of phases has no other structure of this formula, so none was compared."], "structure": {"cell": {"a": 3.245, "c": 11.867}, "sites": [["Ti", "1a", 0, 0, 0], ["Ti", "1a", 0, 0, 0.3052], ["Ti", "1b", "1/3", "2/3", 0.4958], ["Nb", "1b", "1/3", "2/3", 0.8064], ["C", "1c", "2/3", "1/3", 0.4003], ["C", "1c", "2/3", "1/3", 0.9079], ["As", "1a", 0, 0, 0.6486], ["As", "1b", "1/3", "2/3", 0.153]], "relaxed_in": "r²SCAN", "before_relaxation": {"source": "a calculated one from the Open Quantum Materials Database", "space_group": "P3m1", "cell": {"a": 3.232, "c": 12.044}, "sites": [["Ti", "1a", 0, 0, 0], ["Ti", "1a", 0, 0, 0.3089], ["Ti", "1b", "1/3", "2/3", 0.4962], ["Nb", "1b", "1/3", "2/3", 0.8079], ["C", "1c", "2/3", "1/3", 0.4023], ["C", "1c", "2/3", "1/3", 0.9088], ["As", "1a", 0, 0, 0.6491], ["As", "1b", "1/3", "2/3", 0.1548]]}}, "values": {"formation_energy_eV_per_atom": -0.96, "energy_above_hull_meV_per_atom": 11, "cohesive_energy_eV_per_atom": 6.14, "band_gap_eV": 0.0, "states_at_fermi_level_per_eV_per_atom": 0.55, "unenhanced_sommerfeld_coefficient_mJ_per_K2_per_mol_of_atoms": 1.29, "density_g_per_cm3": 6.3, "volume_Å3_per_atom": 13.53, "magnetic_order": "none", "dimensions_of_bonding": 3, "is_polar": true, "nearest_neighbours_Å": {"Ti–C": 2.17, "Nb–C": 2.23, "Ti–As": 2.6}, "neighbours": {"Ti1": "3 C at 2.17 Å, 3 As at 2.61 Å, 3 Nb at 2.96 Å and 6 Ti at 3.25 Å [TiC₃As₃ octahedron, angles 77 to 97°]", "Ti2 and Ti3": "3 C at 2.19 Å, 3 As at 2.60 to 2.61 Å and 9 Ti at 2.94 to 3.25 Å [TiC₃As₃ octahedron, angles 77 to 96°]", "Nb": "3 C at 2.23 Å, 3 As at 2.65 Å, 3 Ti at 2.96 Å and 6 Nb at 3.25 Å [NbC₃As₃ octahedron, angles 76 to 95°]", "C1": "6 Ti at 2.19 Å", "C2": "3 Ti at 2.17 Å and 3 Nb at 2.23 Å", "As1": "3 Ti at 2.61 Å and 3 Nb at 2.65 Å", "As2": "6 Ti (3 at 2.60 and 3 at 2.61 Å)"}, "lowest_mixture_of_other_formulas": [{"formula": "Ti4Nb2C3As3", "space_group": "C2/c", "share_of_atoms": 0.667, "formation_energy_eV_per_atom": -0.954, "structure_is_from": "OQMD"}, {"formula": "TiAs", "space_group": "P6_3/mmc", "share_of_atoms": 0.167, "formation_energy_eV_per_atom": -1.06, "structure_is_from": "the Materials Project"}, {"formula": "Ti5NbC6", "space_group": "C2/m", "share_of_atoms": 0.167, "formation_energy_eV_per_atom": -0.95, "structure_is_from": "Alexandria"}], "energy_above_that_mixture_meV_per_atom": 11}, "notes_on_the_results": {"notes": ["Through its 3 C and 3 As, Ti1 shares a face with 1 Ti, edges with 6 Ti and 3 Nb, and corners with 6 Ti (Ti–As–Ti 138°) and 3 Nb. Through its 3 C and 3 As, Ti2 shares a face with 1 Ti, edges with 9 Ti, and corners with 9 Ti (Ti–C/As–Ti 138 to 180°). Through its 3 C and 3 As, Ti3 shares a face with 1 Nb, edges with 9 Ti, and corners with 3 Ti (Ti–C–Ti 180°) and 6 Nb. Through its 3 C and 3 As, Nb shares a face with 1 Ti, edges with 3 Ti and 6 Nb, and corners with 9 Ti.", "No lower state came from starting with parallel or opposed spins."]}, "run_times": {"relaxation_and_ground_state": ["The learned potential PET-MAD, first guess at the structure, which DFT may not use (8 atoms): 12 s on 4 vCPUs (AMD EPYC).", "r²SCAN single point, 11 runs (8 atoms): from 9 s (98 k-points, spin-polarised) to 21 s (363 k-points, spin-polarised, light settings) on 4 vCPUs, summing to 2.5 min.", "r²SCAN single point, 2 runs (16 atoms, spin-polarised, light settings): 20 s (216 k-points) and 26 s (288 k-points) on 16 vCPUs (AMD EPYC).", "r²SCAN relaxation (8 atoms, 450 k-points, 4 steps): 10 s on 16 vCPUs (AMD EPYC).", "r²SCAN single point with band energies (8 atoms, 576 k-points, bands at 230 k-points): 15 s on 16 vCPUs (AMD EPYC).", "Together these used 30 vCPU-minutes."]}}